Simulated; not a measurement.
{"formula": "La2NiPdN", "space_group": "P4/mmm", "property": "electric field gradients and quadrupole couplings", "method": {"name": "r²SCAN", "program": "our DFT code", "known_error": "In our tests on 74 crystals, none a known magnet or with a U, 83 quadrupole couplings lay typically 10% from the measured ones, but small ones can be far off, and in four salts with nearly degenerate d orbitals Fe's Mössbauer splittings were mostly 1.6 to 3 times too large."}, "notes": ["The gradients are for atoms at rest. Vzz is the tensor's principal value of largest size. A coupling is the size of eQVzz/h, for the isotope's tabulated quadrupole moment Q (Stone, IAEA, INDC(NDS)-0833, 2021).", "The gradient at Ni is less sure than the known error says. In our repeats of gradients over 0.3 × 10²¹ V/m² that passed our other checks, our DFT code's and VASP's sizes differed by over a quarter at 17 of 48 sites of Ni and 12 of 44 of Ir, against 4% of all others.", "The gradients are those of the magnetic state, whose order, uneven filling of the orbitals or slight distortion can give a site a gradient or an asymmetry that the structure's symmetry forbids. Where it makes a site's atoms differ, the largest is given. An NQR line leaves out the hyperfine field of that order, which would split it."], "caution": "Some of these results are doubtful; see the notes after them.", "structure": {"cell": {"a": 5.187, "c": 3.676}, "sites": [["La", "2e", 0, 0.5, 0.5], ["Ni", "1a", 0, 0, 0], ["Pd", "1c", 0.5, 0.5, 0], ["N", "1b", 0, 0, 0.5]], "relaxed_in": "r²SCAN", "starting_structure": "a calculated one from the Alexandria database"}, "values": {"sites": {"La": {"Vzz_1e21_V_per_m2": -27.7, "asymmetry": 0.05, "isotope": "139La", "quadrupole_coupling_size_MHz": 138, "highest_NQR_line_MHz": 29.6}, "Ni": {"Vzz_1e21_V_per_m2": -5.13, "asymmetry": 0.0, "isotope": "61Ni", "quadrupole_coupling_size_MHz": 20.1, "highest_NQR_line_MHz": 10.0}, "Pd": {"Vzz_1e21_V_per_m2": null}, "N": {"Vzz_1e21_V_per_m2": 1.79, "asymmetry": 0.0, "Vzz_axis": "along c (towards a neighbouring Ni)", "isotope": "14N", "quadrupole_coupling_size_MHz": 0.885, "highest_NQR_line_MHz": 0.663}}}, "ground_state": {"method": "r²SCAN", "program": "our DFT code", "energy_above_hull_meV_per_atom": 98, "magnetic_order": "ferromagnetic"}, "notes_on_the_results": {"notes": ["In 10²¹ V/m², Vzz comes out as +0.36 (asymmetry 0.00) at Pd. That isn't given as a value, since it's what is left of large parts that cancel, on which our codes have disagreed.", "By Löwdin's projections, N's p orbital along the axis of Vzz holds 1.39 electrons, and the two across it 1.44 each on average. These counts move charge from anions to cations, so they compare only between sites with like neighbours, and to about 0.03 electron. In our tests an imbalance of under 0.2 electron followed the gradient poorly.", "At La and Ni, a coarser mesh of k-points may change the gradient by up to a quarter, or by 0.04 × 10²¹ V/m² where it is small.", "The remaining notes are on the crystal's structure and ground state.", "DFT often gives a metal weak moments that the real one lacks, so this one's may not be real."]}, "run_times": {"this_property": ["Our DFT code, r²SCAN single point with electric field gradients (5 atoms, 3,872 k-points, spin-polarised): 37 s on 16 vCPUs (AMD EPYC).", "Our DFT code, r²SCAN single point with electric field gradients (5 atoms, 1,728 k-points, spin-polarised): 75 s on 4 vCPUs (Intel Xeon).", "Our DFT code, r²SCAN single point (5 atoms, 896 k-points, spin-polarised): 32 s on 4 vCPUs (AMD EPYC).", "Together these used 17 vCPU-minutes."]}}